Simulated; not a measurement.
{"formula": "NaGe3P3", "space_group": "Pmc2_1", "property": "the gap in a hybrid made for molecules, with unscreened exchange at long range", "method": {"name": "a long-range corrected hybrid, starting from the crystal as relaxed in r²SCAN", "program": "dft", "settings": {"hybrid": "LC-wPBE"}, "run_in": "LC-ωPBE", "as_run": ["The DFT code calculated the crystal as relaxed in r²SCAN, with no atom moved, in LC-ωPBE, which has no exact exchange at short range and 100% at long range, on PBE."], "in_general": "CAM-B3LYP (Yanai et al., 2004) and LC-ωPBE (Vydrov and Scuseria, 2006) lack a crystal's screening. Spin–orbit coupling and zero-point motion are left out. Allowing for those, in our tests CAM-B3LYP's gaps were 1 to 3 eV too wide in semiconductors and main-group oxides, and LC-ωPBE's 4 to 5, reaching 5 and 7 with partly filled d shells. CAM-B3LYP was within about 1 eV in alkali halides and alkaline-earth fluorides. The DFT code gives the levels and the moments. Our own scripts find the band edges, taking levels between the k-mesh's points from a like hybrid of shorter range."}, "notes": ["The DFT code calculated the crystal as relaxed in r²SCAN, with no atom moved, in LC-ωPBE, which has no exact exchange at short range and 100% at long range, on PBE."], "values": {"band_gap_by_LC-ωPBE_in_eV": 6.14}, "structure": {"cell": {"a": 3.63, "b": 8.412, "c": 10.444}, "sites": [["Na", "2a", 0, 0.1345, 0], ["Ge", "2a", 0, 0.2053, 0.2854], ["Ge", "2a", 0, 0.502, 0.8508], ["Ge", "2b", 0.5, 0.317, 0.5853], ["P", "2a", 0, 0.2725, 0.7209], ["P", "2b", 0.5, 0.129, 0.4226], ["P", "2b", 0.5, 0.434, 0.9875]], "relaxed_in": "r²SCAN", "starting_structure": "a measured one from the Crystallography Open Database"}, "notes_on_the_results": {"notes": ["Band gap (LC-ωPBE): 6.14 eV, indirect, from a point near k = (0, 0, 0.44) to the zone-boundary point k = (0.5, 0, 0). The least direct gap is 6.37 eV, at a point near k = (0, 0, 0.44). r²SCAN's own gap is 1.39 eV, from the zone-boundary point k = (0, 0.5, 0) to the zone-boundary point k = (0.5, 0, 0), and its least direct gap is 1.70 eV. Here k is in the reciprocal axes of the conventional cell."]}, "run_times": {"this_calculation": ["LC-ωPBE single point (14 atoms, 48 k-points): 2.0 min on 16 vCPUs (Intel Xeon).", "The DFT code, double-range-separated hybrid single point with band energies (14 atoms, 48 k-points, bands at 2 k-points): 2.5 min on 16 vCPUs (Intel Xeon).", "Together these used 74 vCPU-minutes."]}}